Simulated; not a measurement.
{"formula": "C8H7N3O2", "space_group": "P-1", "property": "effective masses", "method": {"name": "r²SCAN+rVV10 without spin–orbit coupling or phonons, as the bare bands' conductivity masses, averaged over each edge's carriers at 300 K", "program": "The DFT code and BoltzTraP2 26.3.1", "known_error": "We have no test on crystals of molecules or on bands as narrow as its electrons', whose masses depend strongly on the functional, and whose real carriers often hop as small polarons."}, "notes": ["A carrier's mass is the harmonic mean over directions.", "The distance to the next band is the least at one k-point, among the states within 0.1 eV of the edge.", "Coordinates of k are in the reciprocal axes of the conventional cell.", "The remaining notes are on the crystal's structure and ground state.", "In a crystal of molecules, the gap in r²SCAN+rVV10 was typically 35 to 45% narrower than by G₀W₀ in our tests."], "caution": "Some of these results are doubtful; see the notes after them.", "structure": {"cell": {"a": 5.412, "b": 7.554, "c": 9.686, "alpha": 73.81, "beta": 87.14, "gamma": 78}, "sites": [["C", "2i", 0.0182, 0.2787, 0.4625], ["C", "2i", 0.0188, 0.8423, 0.397], ["C", "2i", 0.0875, 0.4901, 0.7331], ["C", "2i", 0.0658, 0.0787, 0.1323], ["C", "2i", 0.1756, 0.0084, 0.6695], ["C", "2i", 0.2476, 0.8154, 0.3251], ["C", "2i", 0.2702, 0.9361, 0.1901], ["C", "2i", 0.3193, 0.4534, 0.1406], ["H", "2i", 0.0782, 0.1747, 0.0266], ["H", "2i", 0.2219, 0.4593, 0.043], ["H", "2i", 0.3547, 0.9816, 0.6154], ["H", "2i", 0.4038, 0.7029, 0.3735], ["H", "2i", 0.3776, 0.5864, 0.1291], ["H", "2i", 0.445, 0.919, 0.1315], ["H", "2i", 0.4846, 0.3388, 0.1594], ["O", "2i", 0.1764, 0.5787, 0.6005], ["O", "2i", 0.2099, 0.3565, 0.8196], ["N", "2i", 0.1534, 0.8925, 0.7986], ["N", "2i", 0.1527, 0.4157, 0.262], ["N", "2i", 0.2188, 0.2712, 0.384]], "relaxed_in": "r²SCAN+rVV10", "starting_structure": "a measured one from the Crystallography Open Database"}, "values": {"electron_mass_mₑ": 6.4, "electron_masses_by_direction_mₑ": {"at 2° from a": 3.5, "at 5° from the normal to the ab plane": 7.0, "at 13° from b": 30}, "electron_density_of_states_mass_mₑ": 9.8, "effective_density_of_conduction_states_at_300_K_per_cm3": 7.7e+20, "conduction_bottom_at": "zone-boundary point k = (0.5, 0, 0)", "distance_to_the_next_conduction_band_eV": 0.08, "hole_mass_mₑ": 2.8, "hole_masses_by_direction_mₑ": {"at 13° from the normal to the ab plane": 1.1, "at 15° from [110]": 11, "at 21° from the normal to the bc plane": 15}, "hole_density_of_states_mass_mₑ": 5.6, "effective_density_of_valence_states_at_300_K_per_cm3": 3.3e+20, "valence_top_at": "zone-boundary point k = (0, 0, 0.5)", "distance_to_the_next_valence_band_eV": 0.19}, "ground_state": {"method": "r²SCAN+rVV10", "program": "dft", "energy_above_hull_meV_per_atom": 267, "magnetic_order": "none"}, "notes_on_the_results": {"notes": ["HSE06 puts the conduction bottom at zone-boundary point k = (0.5, 0, −0.5), so the electrons' masses may differ from these.", "The remaining notes are on the crystal's structure and ground state.", "Its volume ends 8% smaller than in the measured structure from which it began. The calculation leaves out thermal and zero-point expansion."]}, "run_times": {"this_property": ["r²SCAN+rVV10 single point with band energies, 5 runs (40 atoms, 30 k-points): from 14 s (bands at 82 k-points) to 27 s (bands at 320 k-points) on 16 vCPUs, summing to 1.7 min.", "BoltzTraP2, band interpolation and Boltzmann transport (40 atoms, 4 bands, 611 irreducible k-points): 9 s on 4 vCPUs (AMD EPYC).", "Together these used 28 vCPU-minutes."]}}